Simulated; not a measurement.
{"formula": "CsSrSbSe4", "space_group": "P2_1/m", "property": "relaxed structure and formation energy", "method": {"name": "r²SCAN+rVV10", "program": "dft"}, "notes": ["A learned potential took the relaxation's first steps, and DFT finished it. No distortion of lower symmetry was looked for, except any that an order of spins or orbitals brings, so the crystal may be unstable against one.", "The values with spin–orbit coupling rest on a further run, with no atom moved. All the others leave it out.", "The hull is built from a list of measured and predicted phases of these elements, in the same method. Most of those were relaxed by a learned potential and then loosely by DFT, which in a few left the potential's cell as it was.", "A label such as Se1 counts that element's sites, in the structure's order.", "Our list of phases has no other structure of this formula, so none was compared.", "The gap in r²SCAN+rVV10 is typically 20 to 30% too narrow, by our tests."], "structure": {"cell": {"a": 7.22, "b": 7.299, "c": 9.674, "beta": 108.09}, "sites": [["Cs", "2e", 0.2422, 0.25, 0.4376], ["Sr", "2e", 0.2623, 0.25, 0.9457], ["Sb", "2e", 0.7079, 0.25, 0.8208], ["Se", "2e", 0.9062, 0.25, 0.6539], ["Se", "2e", 0.9154, 0.25, 0.0782], ["Se", "4f", 0.483, 0.5154, 0.7812]], "relaxed_in": "r²SCAN+rVV10", "before_relaxation": {"source": "a calculated one from the Alexandria database", "space_group": "P2_1/m", "cell": {"a": 7.391, "b": 7.425, "c": 9.946, "beta": 107.14}, "sites": [["Cs", "2e", 0.244, 0.25, 0.4379], ["Sr", "2e", 0.2635, 0.25, 0.9465], ["Sb", "2e", 0.7142, 0.25, 0.8266], ["Se", "2e", 0.9156, 0.25, 0.6642], ["Se", "2e", 0.9175, 0.25, 0.0768], ["Se", "4f", 0.4912, 0.5135, 0.7873]]}}, "values": {"formation_energy_eV_per_atom": -1.158, "energy_above_hull_meV_per_atom": 21, "cohesive_energy_eV_per_atom": 3.49, "band_gap_eV": 1.64, "gap_is_direct": false, "least_direct_gap_eV": 1.68, "density_g_per_cm3": 4.51, "volume_Å3_per_atom": 34.62, "magnetic_order": "none", "formation_energy_with_spin_orbit_eV_per_atom": -1.156, "band_gap_with_spin_orbit_eV": 1.6, "least_direct_gap_with_spin_orbit_eV": 1.64, "dimensions_of_bonding": 3, "is_polar": false, "nearest_neighbours_Å": {"Sb–Se": 2.47, "Sr–Se": 3.15, "Cs–Se": 3.54}, "neighbours": {"Cs": "8 Se at 3.54 to 3.83 Å", "Sr": "8 Se (6 at 3.15 to 3.22 and 2 at 3.85 Å) and 2 Sb at 3.77 and 3.81 Å [1 more Se at 4.49 Å]", "Sb": "4 Se (1 at 2.47 and 3 at 2.48 Å) [SbSe₄ tetrahedron, angles 103 to 113°]", "Se1": "1 Sb at 2.47 Å, 1 Sr at 3.17 Å and 3 Cs (1 at 3.66 and 2 at 3.83 Å)", "Se2": "1 Sb at 2.48 Å, 3 Sr (1 at 3.15 and 2 at 3.85 Å) and 1 Cs at 3.54 Å", "Se3": "1 Sb at 2.48 Å, 2 Sr at 3.21 and 3.22 Å and 2 Cs at 3.74 and 3.77 Å"}, "lowest_mixture_of_other_formulas": [{"formula": "SrSbSe3", "space_group": "P2_12_12_1", "share_of_atoms": 0.5, "formation_energy_eV_per_atom": -1.127, "structure_is_from": "the Materials Project"}, {"formula": "Cs3SbSe4", "space_group": "Pnma", "share_of_atoms": 0.343, "formation_energy_eV_per_atom": -1.086, "structure_is_from": "the Materials Project"}, {"formula": "SrSe", "space_group": "Fm-3m", "share_of_atoms": 0.086, "formation_energy_eV_per_atom": -2.388, "structure_is_from": "the Materials Project"}, {"formula": "CsSe4", "space_group": "Pbcm", "share_of_atoms": 0.071, "formation_energy_eV_per_atom": -0.534, "structure_is_from": "the Materials Project"}], "energy_above_that_mixture_meV_per_atom": 21}, "notes_on_the_results": {"notes": ["Through its 8 Se, Sr shares edges with 4 Sr and 4 Sb, and corners with 2 Sr. Through its 4 Se, Sb shares edges with 4 Sr. That count leaves out Cs.", "The formation energy is relative to bcc Cs, fcc Sr (ferromagnetic in r²SCAN+rVV10, unlike the real metal; the moments lower that metal by about 8 meV per Sr atom), rhombohedral Sb and trigonal Se.", "No moments survive from a start with parallel spins.", "The band gap is indirect, from Γ to the zone-boundary point k = (0.5, 0, 0). The least direct gap lies at Γ. Here k is in the reciprocal axes of the conventional cell."], "on_the_method": {"known_error": "On compounds with a large volume per atom in our tests, it missed measured formation enthalpies by 0.06 eV per atom and volumes by 1.7% on average. Its competing phases and elements may have used any of our builds. Put on one zero, their energies agreed within 0.13 meV per atom in nine of ten, but about one magnetic run in fifty ended in another state."}}, "run_times": {"relaxation_and_ground_state": ["The learned potential PET-MAD, first guess at the structure, which DFT may not use (14 atoms): 11 s on 4 vCPUs (Intel Xeon).", "r²SCAN+rVV10 single point, 2 runs (14 atoms): 7 s (24 k-points, spin-polarised) and 10 s (80 k-points) on 16 vCPUs (AMD EPYC).", "r²SCAN+rVV10 single point (14 atoms, 18 k-points): 14 s on 4 vCPUs (Intel Xeon).", "r²SCAN+rVV10 relaxation (14 atoms, 24 k-points, 7 steps): 23 s on 16 vCPUs (Intel Xeon).", "r²SCAN+rVV10 single point with band energies, 2 runs (14 atoms, 24 k-points): 14 s (bands at 21 k-points) and 32 s (bands at 75 k-points) on 16 vCPUs (Intel Xeon).", "r²SCAN+rVV10+SOC single point with band energies (14 atoms, 18 k-points, bands at 12 k-points): 24 s on 16 vCPUs (Intel Xeon).", "Together these used 31 vCPU-minutes."]}}